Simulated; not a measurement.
{"material": "amorphous Hf₀.₉Sr₀.₁O₁.₉ on monolayer MoS₂", "family": "amorphous insulators on monolayer channels", "design": {"channel": "MoS2", "host": "Hf", "guest": "Sr", "share": 0.1, "nitrogen": 0}, "what": "one cell of amorphous Hf₀.₉Sr₀.₁O₁.₉", "formula": "Hf31Sr3O65", "method": "Quenched from the melt with the learned potential PET-MAD, which also gave the vibrations, and relaxed with its cell in r²SCAN (our DFT code). The gap with vibrations is from one snapshot, so its difference from the gap at rest is noisy. A gap is at Γ. It passes over one filled level for every 20 anions, and up to as many empty ones that are spread over fewer than ten atoms. The optical permittivity is from r²SCAN in VASP.", "check_against_measurements": {"summary": "This method failed its check, against 20 barriers for holes by photoemission on MoS₂ and WS₂ of one or more layers. A change of insulator was 1.31 eV off (root mean square), where 0.5 was allowed and predicting no change gives 1.28. The values were 1.0 eV off, and the worst, one each of TiO₂ and ZnO, 2.5 eV. Three changes of channel on silica were 0.95 eV off, against 0.57. Six conduction edges by internal photoemission were from 0.4 eV too low to 1.4 eV too high. These figures are from before hydrogen was tethered to the anions in the melt. The channel's gap, which the barrier for electrons subtracts, is unchecked, as are the density, the permittivity and the bonds.", "properties": {}}, "caveats": ["By our own rule, a cell is partly crystallised if its cations' strongest Bragg peak is over half a perfect crystal's. Glassy ones have 0.15 to 0.4 of it, and some lie between.", "The hybrid's gaps of these glasses can miss those of real films by about 2 eV either way. Silica's is 9.9 eV against a measured 8.9 (Afanas'ev and Stesmans, 2000)."], "quench_ps": 14.7, "partly_crystallised": false, "density_g_cm3": 8.725, "optical_permittivity_zz": 4.02, "gap_ev": {"r2scan": 4.835, "hse06": 5.931, "dielectric_dependent_pbe0": 6.673, "dielectric_dependent_pbe0_with_vibrations": 6.316}, "cations": {"Hf": {"anions_around": 6.387, "median_bond_angstrom": 2.105}, "Sr": {"anions_around": 6.667, "median_bond_angstrom": 2.574}}, "largest_force_left_ev_angstrom": 0.061, "structure_from_learned_potential": {"lattice_angstrom": [[10.915, 0.0, 0.0], [0.0, 10.915, 0.0], [0.0, 0.0, 10.915]], "sites_fractional": [["O", 0.647, 0.8014, 0.2849], ["Hf", 0.3348, 0.3535, 0.6587], ["Hf", 0.3346, 0.8555, 0.8652], ["O", 0.7856, 0.3152, 0.3539], ["O", 0.3104, 0.7483, 0.0296], ["O", 0.7827, 0.5628, 0.274], ["O", 0.3397, 0.8064, 0.3203], ["Hf", 0.4965, 0.8903, 0.3776], ["O", 0.732, 0.4713, 0.6406], ["O", 0.4159, 0.9644, 0.7319], ["Hf", 0.1296, 0.0635, 0.952], ["O", 0.2829, 0.448, 0.8061], ["O", 0.7874, 0.9745, 0.0739], ["O", 0.9206, 0.7951, 0.3057], ["O", 0.2173, 0.2063, 0.0514], ["Hf", 0.3153, 0.5622, 0.944], ["O", 0.0301, 0.3805, 0.8938], ["O", 0.3631, 0.5426, 0.5908], ["Hf", 0.8551, 0.681, 0.6859], ["O", 0.9483, 0.6908, 0.0689], ["O", 0.5929, 0.4228, 0.2031], ["Hf", 0.0167, 0.9573, 0.7002], ["O", 0.1795, 0.492, 0.0704], ["O", 0.1301, 0.3328, 0.2496], ["Hf", 0.3578, 0.111, 0.1528], ["O", 0.6897, 0.1948, 0.5696], ["O", 0.7944, 0.6626, 0.5044], ["O", 0.6627, 0.0793, 0.8491], ["Hf", 0.5847, 0.6075, 0.2761], ["O", 0.9869, 0.4995, 0.3873], ["Hf", 0.2238, 0.8201, 0.1726], ["Hf", 0.1, 0.3512, 0.4414], ["O", 0.3347, 0.6916, 0.7895], ["O", 0.8751, 0.8636, 0.6029], ["O", 0.2438, 0.4688, 0.3971], ["O", 0.7127, 0.4719, 0.0098], ["O", 0.4042, 0.5707, 0.2619], ["Hf", 0.6615, 0.6243, 0.9204], ["O", 0.8332, 0.265, 0.8136], ["O", 0.9489, 0.7968, 0.8054], ["O", 0.8356, 0.5862, 0.8498], ["Hf", 0.8587, 0.1711, 0.4831], ["Hf", 0.8143, 0.478, 0.4638], ["O", 0.3172, 0.0229, 0.9728], ["O", 0.0722, 0.9076, 0.0662], ["Hf", 0.3094, 0.0677, 0.5968], ["Hf", 0.9097, 0.8522, 0.9759], ["O", 0.1483, 0.6805, 0.2654], ["Hf", 0.0049, 0.2868, 0.7312], ["Sr", 0.5468, 0.2719, 0.4042], ["O", 0.1935, 0.7067, 0.5501], ["Hf", 0.6214, 0.8716, 0.0884], ["O", 0.8252, 0.0209, 0.3872], ["O", 0.7256, 0.2462, 0.0764], ["Hf", 0.9685, 0.6318, 0.2492], ["Sr", 0.6391, 0.9013, 0.7223], ["O", 0.2278, 0.9991, 0.2196], ["O", 0.3883, 0.4244, 0.0565], ["O", 0.2686, 0.2379, 0.5246], ["O", 0.4867, 0.1854, 0.0372], ["Hf", 0.2969, 0.4216, 0.2197], ["Hf", 0.5534, 0.5664, 0.5923], ["O", 0.3731, 0.1888, 0.737], ["Hf", 0.8054, 0.1342, 0.9565], ["O", 0.5171, 0.3761, 0.618], ["Hf", 0.185, 0.5925, 0.6907], ["O", 0.4928, 0.693, 0.4538], ["Hf", 0.3026, 0.6456, 0.4219], ["Hf", 0.0791, 0.3246, 0.0738], ["O", 0.1425, 0.3998, 0.6317], ["Hf", 0.7898, 0.844, 0.4309], ["Hf", 0.4788, 0.1071, 0.8718], ["Hf", 0.5532, 0.3686, 0.0126], ["O", 0.9782, 0.1678, 0.0541], ["O", 0.6435, 0.6763, 0.724], ["O", 0.5605, 0.2887, 0.8445], ["O", 0.5056, 0.5329, 0.8994], ["Hf", 0.7753, 0.3918, 0.1791], ["O", 0.3776, 0.2597, 0.258], ["O", 0.6292, 0.895, 0.5058], ["Hf", 0.6811, 0.3068, 0.7082], ["O", 0.9403, 0.016, 0.8785], ["O", 0.1341, 0.6245, 0.8724], ["O", 0.5116, 0.906, 0.9433], ["O", 0.5932, 0.6851, 0.0932], ["Hf", 0.9867, 0.554, 0.9448], ["O", 0.7312, 0.799, 0.9389], ["O", 0.4996, 0.9788, 0.2027], ["O", 0.1647, 0.9199, 0.8264], ["O", 0.9994, 0.5864, 0.6615], ["O", 0.9236, 0.3435, 0.5597], ["O", 0.1549, 0.9797, 0.5844], ["O", 0.0224, 0.1892, 0.4018], ["Sr", 0.9987, 0.0284, 0.2501], ["O", 0.6195, 0.4968, 0.4325], ["O", 0.118, 0.1605, 0.7949], ["O", 0.9381, 0.1181, 0.6426], ["O", 0.4231, 0.0367, 0.4599], ["O", 0.9424, 0.4562, 0.1177]]}, "structure_after_r2scan": {"lattice_angstrom": [[10.992, -0.064, -0.245], [-0.064, 10.928, 0.287], [-0.245, 0.287, 10.843]], "sites_fractional": [["O", 0.645, 0.7949, 0.2847], ["Hf", 0.3337, 0.3542, 0.6605], ["Hf", 0.331, 0.8585, 0.8646], ["O", 0.7808, 0.3178, 0.3599], ["O", 0.3117, 0.7466, 0.0289], ["O", 0.7855, 0.5616, 0.2697], ["O", 0.3414, 0.8014, 0.3147], ["Hf", 0.4954, 0.887, 0.3782], ["O", 0.7318, 0.4611, 0.6427], ["O", 0.412, 0.9655, 0.7295], ["Hf", 0.1309, 0.0633, 0.9581], ["O", 0.2854, 0.4491, 0.8062], ["O", 0.7854, 0.9711, 0.074], ["O", 0.9204, 0.7992, 0.3043], ["O", 0.2185, 0.2083, 0.0524], ["Hf", 0.3159, 0.5648, 0.9415], ["O", 0.0283, 0.3854, 0.8931], ["O", 0.3658, 0.5415, 0.5932], ["Hf", 0.8559, 0.6815, 0.6876], ["O", 0.9494, 0.6865, 0.068], ["O", 0.5964, 0.42, 0.2017], ["Hf", 0.0137, 0.9592, 0.7036], ["O", 0.18, 0.4898, 0.0681], ["O", 0.1342, 0.3264, 0.2515], ["Hf", 0.361, 0.1124, 0.1562], ["O", 0.6885, 0.1881, 0.5719], ["O", 0.7996, 0.6622, 0.503], ["O", 0.6594, 0.0933, 0.843], ["Hf", 0.5883, 0.6018, 0.2654], ["O", 0.9877, 0.4998, 0.3884], ["Hf", 0.2248, 0.8179, 0.1657], ["Hf", 0.1013, 0.3497, 0.4401], ["O", 0.3316, 0.6996, 0.7864], ["O", 0.8794, 0.8618, 0.6003], ["O", 0.2449, 0.4672, 0.3939], ["O", 0.7095, 0.4734, 0.0117], ["O", 0.4094, 0.5665, 0.2667], ["Hf", 0.6627, 0.6273, 0.9154], ["O", 0.835, 0.2641, 0.8149], ["O", 0.9488, 0.7949, 0.8122], ["O", 0.8347, 0.5876, 0.855], ["Hf", 0.8544, 0.171, 0.4816], ["Hf", 0.8163, 0.479, 0.4672], ["O", 0.3176, 0.0246, 0.9753], ["O", 0.07, 0.9034, 0.07], ["Hf", 0.306, 0.0674, 0.5916], ["Hf", 0.9056, 0.8523, 0.9769], ["O", 0.1479, 0.6794, 0.2604], ["Hf", 0.0019, 0.2923, 0.734], ["Sr", 0.5497, 0.2799, 0.4044], ["O", 0.1893, 0.6989, 0.5376], ["Hf", 0.6224, 0.8712, 0.0903], ["O", 0.8293, 0.0224, 0.3853], ["O", 0.7342, 0.2444, 0.0785], ["Hf", 0.9669, 0.6386, 0.2529], ["Sr", 0.6344, 0.9118, 0.7173], ["O", 0.2312, 0.9963, 0.2142], ["O", 0.3907, 0.4294, 0.0605], ["O", 0.2631, 0.2415, 0.5239], ["O", 0.4865, 0.1888, 0.0396], ["Hf", 0.2972, 0.4206, 0.2206], ["Hf", 0.5568, 0.5632, 0.5915], ["O", 0.369, 0.1848, 0.7362], ["Hf", 0.808, 0.135, 0.9616], ["O", 0.5141, 0.37, 0.6113], ["Hf", 0.183, 0.5898, 0.6876], ["O", 0.4909, 0.6984, 0.4652], ["Hf", 0.3051, 0.6415, 0.4217], ["Hf", 0.0783, 0.3197, 0.0746], ["O", 0.144, 0.4018, 0.6287], ["Hf", 0.7901, 0.8449, 0.4264], ["Hf", 0.4765, 0.1094, 0.8772], ["Hf", 0.5491, 0.3724, 0.011], ["O", 0.9819, 0.1607, 0.0566], ["O", 0.649, 0.6773, 0.7173], ["O", 0.5529, 0.2962, 0.8441], ["O", 0.505, 0.538, 0.8957], ["Hf", 0.7792, 0.3909, 0.1782], ["O", 0.3792, 0.2573, 0.2601], ["O", 0.6364, 0.8992, 0.5], ["Hf", 0.6748, 0.2938, 0.7115], ["O", 0.9375, 0.016, 0.8795], ["O", 0.1392, 0.6252, 0.868], ["O", 0.5106, 0.9148, 0.9446], ["O", 0.5941, 0.6857, 0.0861], ["Hf", 0.9935, 0.5573, 0.9448], ["O", 0.7272, 0.8037, 0.934], ["O", 0.5032, 0.9774, 0.2025], ["O", 0.1615, 0.9238, 0.8327], ["O", 0.9956, 0.581, 0.6716], ["O", 0.9247, 0.342, 0.5589], ["O", 0.1483, 0.9843, 0.5865], ["O", 0.0156, 0.1917, 0.4036], ["Sr", 0.0119, 0.023, 0.2648], ["O", 0.6225, 0.5022, 0.432], ["O", 0.1162, 0.1673, 0.8017], ["O", 0.9351, 0.1191, 0.6467], ["O", 0.4126, 0.0247, 0.4579], ["O", 0.9439, 0.4482, 0.1148]]}, "run_times": ["r²SCAN and HSE06 on the channel in our DFT code, 2 runs (3 to 12 atoms): 8 to 30 s each on 16 vCPUs (AMD EPYC, Intel Xeon).", "melt, quench and vibrations of the glass with PET-MAD, 6 runs (99 atoms): 795 to 2,281 s each on 4 vCPUs (AMD EPYC, Intel Xeon).", "r²SCAN relaxation of the glass in our DFT code, 6 runs (99 atoms): 167 to 501 s each on 16 vCPUs (AMD EPYC, Intel Xeon).", "levels of the glass in our DFT code, once with HSE06 and twice with dielectric-dependent PBE0, 6 runs (99 atoms): 521 to 1,054 s each on 16 vCPUs (AMD EPYC).", "melt and quench of the film with PET-MAD, 16 runs (122 atoms): 1,901 to 2,333 s each on 4 vCPUs (AMD EPYC).", "relaxation of the sheet on the film with PET-MAD and D3, 16 runs (158 atoms): 383 to 559 s each on 4 vCPUs (AMD EPYC).", "r²SCAN+rVV10 relaxation of the stack in our DFT code, 15 runs (158 atoms): 84 to 326 s each on 16 vCPUs (AMD EPYC, Intel Xeon).", "r²SCAN+rVV10 relaxation of the stack in our DFT code, with no result as it stopped with an error, 2 runs: 316 to 386 s each on 16 vCPUs (AMD EPYC, Intel Xeon)."]}